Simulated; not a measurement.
{"formula": "FeAu3O6", "space_group": "C2/m", "property": "magnetic ordering temperature, exchange couplings and magnons", "method": {"name": "r²SCAN+U (U = 2.5 eV on Fe) fit to collinear orders' energies, with a classical Monte Carlo", "program": "The DFT code and UppASD 6.0.2", "known_error": "On oxides and fluorides with a U it was mostly too low, and came within a quarter of the measured ordering temperature for 7 of 9 in our first test but only 1 of 11 in a second, where it gave 0.1 to 2 times the measured one, and it was far too high for a ferromagnetic iodide."}, "notes": ["The couplings are from the energies of collinear orders, with the relaxed crystal held. 20 runs were made, in cells of up to 40 atoms. The k-meshes have 24 to 48 points.", "The magnons are from linear spin-wave theory without anisotropy.", "The Curie–Weiss temperature is much rougher than an ordering temperature, and can have the wrong sign where couplings compete.", "A coupling's neighbours are the number of such pairs that an atom of its first site has, on average.", "With the same couplings, quantum spins S would have mean-field and Curie–Weiss temperatures (S + 1)/S times as large as these classical ones.", "With a U the couplings and magnons may still be too strong. Classical spins order too low, which can hide that in the temperature.", "The values leave out spin–orbit coupling.", "The remaining notes are on the crystal's structure and ground state.", "In our tests on oxides, the gap in r²SCAN with a U missed measured ones by 0.5 eV on average, and was about as often too wide as too narrow.", "r²SCAN+U can choose the wrong magnetic order, or give one to a crystal that really has none."], "values": {"neel_temperature_K": 60, "mean_field_temperature_K": 78, "curie_weiss_temperature_K": -87, "model_keeps_the_order": true, "magnon_bandwidth_meV": 9.1, "fastest_magnon_speed_km_per_s": 6.8, "slowest_magnon_speed_km_per_s": 3.0, "mean_spins_with_what_they_induce_μB": {"Fe": 5.0}, "chief_couplings": [{"pair": "Fe–Fe", "distance_Å": 4.38, "neighbours": 2, "spins": "opposed", "J_meV": -2.64}, {"pair": "Fe–Fe", "distance_Å": 5.64, "neighbours": 4, "spins": "parallel", "J_meV": 0.16}, {"pair": "Fe–Fe", "distance_Å": 6.31, "neighbours": 2, "spins": "parallel", "J_meV": -0.89}, {"pair": "Fe–Fe", "distance_Å": 7.11, "neighbours": 4, "spins": "opposed", "J_meV": -3.28}, {"pair": "Fe–Fe", "distance_Å": 7.18, "neighbours": 4, "spins": "opposed", "J_meV": -0.62}, {"pair": "Fe–Fe", "distance_Å": 7.68, "neighbours": 4, "spins": "opposed", "J_meV": -0.13}]}, "structure": {"cell": {"a": 9.36, "b": 6.309, "c": 4.382, "beta": 90.78}, "sites": [["Fe", "2a", 0, 0, 0], ["Au", "2b", 0, 0.5, 0], ["Au", "4f", 0.25, 0.25, 0.5], ["O", "4i", 0.1721, 0, 0.7172], ["O", "8j", 0.0837, 0.2486, 0.217]], "relaxed_in": "r²SCAN+U (U = 2.5 eV on Fe)", "starting_structure": "a guess, made by putting other elements into another crystal's structure, and relaxing or resizing it with learned potentials"}, "ground_state": {"method": "r²SCAN+U", "program": "dft", "energy_above_hull_meV_per_atom": 0, "magnetic_order": "antiferromagnetic"}, "notes_on_the_results": {"notes": ["They are fitted to E = −Σ J e·e over pairs of unit vectors, so a positive J favours parallel spins. There are 7 couplings, out to 8.8 Å, which take in those of longer bonds. Of the couplings, 1 is too small to tell from none, and taken as none. The fit misses the energies by 0.13 meV per spin, where those energies span 21 meV per spin.", "All of one atom's couplings add up to: Fe +20.2 meV. In such a sum each counts as positive where it favours this order. In the model, parallel spins lie 21 meV per spin above this order, with the structure held.", "In the model this order is stable against every small turn, so no spiral, canting or other order lies lower."]}, "run_times": {"this_property": ["r²SCAN+U single point, 6 runs (20 atoms, spin-polarised): from 14 s (45 k-points) to 28 s (48 k-points) on 4 vCPUs (AMD EPYC), summing to 2.2 min.", "r²SCAN+U single point, 14 runs (spin-polarised): from 10 s (20 atoms, 36 k-points) to 24 s (40 atoms, 24 k-points) on 16 vCPUs (AMD EPYC), summing to 3.9 min.", "UppASD, classical Heisenberg Monte Carlo temperature scan with the model's ground state and spin waves (2 spins and 20 couplings per cell, supercells of some thousands of spins): 39 s on 16 vCPUs (AMD EPYC).", "Together these used 81 vCPU-minutes."]}}